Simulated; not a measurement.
{"step": "AlH3(N(CH3)3)* → AlH2(N(CH3)3)* + H*", "covered_by": "F*, 12 in the cell, or 11.9 a nm²", "face": "RhAl(110)", "about": "Part of a network of reactions for the thermal atomic layer deposition of RhAl on itself. The slab was cut from the crystal at rev-vdW-DF2's lattice (a = 2.990 Å), and is 6.4 Å thick, with its lowest 50% of atoms held and Al and Rh outermost. In rev-vdW-DF2 it had the lowest surface energy of 8 endings of 5 low-index faces that aren't polar, each in its smallest cell, at chemical potentials midway between those of the film's equilibria with its two neighbouring solids. In rev-vdW-DF2's tests of this slab with Cl, CO and an adatom, a finer k-mesh than the energies' moved an energy of adsorption by up to 0.04 eV (2.3%), a wider cell (where the site was the same) by 0.009 eV (0.5%), and more held layers by 0.06 eV (3.7%), where the percentages are of those energies' mean size.", "method": "Plane-wave PAW DFT in our DFT code. rev-vdW-DF2 made the structures and vibrations, from starts that learned potentials proposed, and r²SCAN+rVV10, optB88-vdW and RPBE are single points on those structures. optB88-vdW is close kin to rev-vdW-DF2, so their agreement shows little. RPBE has no dispersion, so it binds large fragments too weakly, to the slab and to each other. A star marks what is adsorbed. Energies are electronic, with no zero-point energy unless they say so. PET-MAD ran with D3 dispersion. The slab is Al32Rh32, with its lowest 32 atoms held, in a cell of 1.01 nm² by 25 Å, with a dipole correction. Its k-mesh is 2×2 shifted for structures and 3×3 for energies, which are extrapolated from a Gaussian smearing of 0.2 eV. Each energy had a search for lower electronic states. rev-vdW-DF2's also tested for a magnet, and the other methods have spin only where it found one. In a bond or a structure the slab's atoms are marked (s) and the layer's (l), and z is from the slab's highest atom under the layer alone. Atoms count as bonded within 1.22 times the sum of their covalent radii plus 0.1 Å, and hollows of different stacking aren't told apart. Wavenumbers are with the slab held still, so by the reduced mass the stretch of a bond to one of its atoms is too low, by up to about half where that atom is much the lighter. The layer is held still too, so the stretch of a heavy atom's bond to one of its light atoms can be several times too low. The layer's copies are spectators, and whatever the equation names is added to them. Every structure has that same count, which stay whole on the slab but are arranged anew, and its energy is taken against the layer alone, as its own search arranged it, which needn't be the lowest way. What is added can squeeze the spectators into the rest of a small cell, which can cost more than on a wide face at this coverage. Only a metal atom that is added, bare or in a complex, may bond to spectators, and not if one of its ligands is their like. Any other bond to one counts as another species, and so as another step. Whether such a layer would form, or last at a process's temperature, isn't tested here. Each reactant and product is at its lowest found, in a cell of its own with the whole layer. But AlH3(N(CH3)3)* was sought by landing the free molecule, so a lower form may lie behind a barrier. A path may pass through such a form, and the values still count from the given one.", "the_layer_alone_in_rev-vdW-DF2": {"copies_by_their_bonds": {"F to 2 Al": 6, "F to 1 Al and 1 Rh": 4, "F to 1 Al": 2}, "it_rebuilds_the_face": "It moves atoms of the slab by up to about 1.8 Å."}, "search": "The learned potential PET-MAD began 18 scans and 40 guesses with the bonds half made, tried tops in 64 further arrangements of the spectators, and refined the lowest. DFT tried 2 of its lowest paths, and a lower one may exist. Moves between sites, of the spectators too, are taken to be faster than the step.", "known_errors": ["Against 15 barriers of small molecules on Ru, Rh, Ir and NiAl, derived from measurements (three are those of functionals that match molecular beams, one of them RPBE), the mean absolute error was 0.41 eV (46% of the mean size) in rev-vdW-DF2, 0.50 (55%) in r²SCAN+rVV10, 0.35 (39%) in optB88-vdW and 0.16 (18%) in RPBE. On average rev-vdW-DF2 put the 7 from the gas 0.56 eV (77%) too low, the 5 splittings on the surface 0.29 eV (31%) too low and the 3 recombinations 0.28 eV (22%) too high. In rev-vdW-DF2, 29 differences between them of over 0.2 eV (0.87 on average) were 58% off, and 86% had the right sign. So rev-vdW-DF2 missed our pass mark (0.2 eV and 25%, with differences under 50% off and 85% right in sign). RPBE met it. Trends between faces are barely tested. No measured case had a halogen, a precursor or a large ligand, or was on Mo or a silicide.", "In all 26 whole reactions that were checked against tabulated enthalpies (of metal halides, carbonyls and RuO₄), all four methods put the way from the gaseous precursor to the film too far uphill, by a mean 1.6 to 1.9 eV a molecule (47% to 57% of the mean size). Their spread doesn't show this error, and how it's shared among the steps is unknown.", "That check is of clean faces. Among spectators only two values were checked, water's binding among O on Ru and CO's barrier to burning among O on Rh (with 0.44 of a layer, against the measured 0.5), and the mean absolute error was 0.18 eV (20% of the mean size) in rev-vdW-DF2, 0.33 (37%) in r²SCAN+rVV10, 0.18 (21%) in optB88-vdW and 0.27 (30%) in RPBE. These are too few for a pass.", "A lower arrangement may exist. A fragment that is no step's reactant has seldom had such a start.", "Of 161 random states and tops on covered faces, a search twice as long from another seed found one lower by over 0.1 eV for 29 (18%), by 1.12 eV at most, and only a higher one for 25. It found one for 1 of the 2 that had none.", "In 14 random cases with no spin in the narrower cells, VASP's r²SCAN+rVV10 gave the saddles' heights over their two ends within 0.008 eV of this program's on average (1.0% of their mean size), and 0.04 eV at worst."], "outcome": "The top is a saddle that was converged on DFT's forces, with a negative curvature along its mode. DFT relaxations from its two sides gave the structures before and after it. Those could stop at 0.05 eV/Å, so either may be a shelf and no true minimum. The saddle's mode hardly changes the reacting Al–H distance, so it's mainly another motion, such as a turn, a slide or an approach to the slab.", "top_above_the_reactants_eV": {"covered": {"rev-vdW-DF2": 0.19, "r²SCAN+rVV10": 0.23, "optB88-vdW": 0.25, "RPBE": 0.23, "range": "0.06 eV, 27% of their mean size (0.06 eV without RPBE)"}}, "top_above_the_free_molecule_eV": {"covered": {"rev-vdW-DF2": -4.03, "r²SCAN+rVV10": -4.66, "optB88-vdW": -3.93, "RPBE": -2.81, "range": "1.85 eV, 48% of their mean size (0.73 eV without RPBE)", "signs": "agree"}, "clean": {"rev-vdW-DF2": -3.11, "r²SCAN+rVV10": -3.56, "optB88-vdW": -2.95, "RPBE": -2.17}}, "rise_of_the_top_from_the_clean_face_eV": {"r²SCAN+rVV10": -1.1, "optB88-vdW": -0.98, "RPBE": -0.64, "signs": "agree"}, "rates": {"about": "By transition-state theory, at kT/h over the highest in free energy of the top and the two sides, with no tunnelling, diffusion or count of equivalent paths. Where two fragments meet, a constant is per site, and is to be multiplied by both coverages. The adsorbate's atoms vibrate harmonically on a rigid slab, with imaginary modes and those under 50 cm⁻¹ raised to that, which understates the entropy of what is loosely bound. They leave out the layer's own vibrations and the entropy of its arrangements. The products apart have no energy here, so no rise to them is counted.", "°C": [200, 300, 400], "forward": {"rev-vdW-DF2_zero_point_change_to_the_top_eV": -0.01, "rev-vdW-DF2_prefactor_over_the_top_at_300_°C_per_s": "1.5e+12", "log10_rate_constant_per_s": {"rev-vdW-DF2": [10.2, 10.6, 10.8], "r²SCAN+rVV10": [9.8, 10.2, 10.5], "optB88-vdW": [9.5, 10.0, 10.4], "RPBE": [9.8, 10.3, 10.6], "range": [0.7, 0.6, 0.4], "range_without_RPBE": [0.7, 0.6, 0.4]}}, "from_the_gas": {"about": "Of an ideal gas that is trapped at every collision, and then either leaves or takes this step, on 15 sites a nm². It assumes a free way to where the path begins, which may be a ready hole in the layer, so the real chance may be orders of magnitude lower.", "collisions_per_site_and_s_at_10_Pa": [8600.0, 7800.0, 7200.0], "log10_chance_per_collision_if_the_way_in_is_free": {"rev-vdW-DF2": [0.0, 0.0, 0.0], "r²SCAN+rVV10": [0.0, 0.0, 0.0], "optB88-vdW": [0.0, 0.0, 0.0], "RPBE": [0.0, 0.0, 0.0], "range": [0.0, 0.0, 0.0], "range_without_RPBE": [0.0, 0.0, 0.0]}}}, "in_rev-vdW-DF2": {"apart": {"AlH3(N(CH3)3)*": "Al to 2 Al and 2 Rh; H to 1 Al; H to 1 Rh (×2); Al to a spectator's F", "H*": "H to 2 Rh"}, "along_the_path": {"before": {"eV_against_the_top_on_the_structures_mesh": -0.22, "parting_Al1–H16_Å": 1.87, "bonded": "Al to 2 Al and 2 Rh; H to 1 Al; H to 1 Rh (×2); Al to a spectator's F"}, "top": {"eV_against_the_top_on_the_structures_mesh": 0.0, "parting_Al1–H16_Å": 2.14, "bonded": "Al to 2 Al and 2 Rh; H to 1 Al; H to 1 Rh (×2); Al to a spectator's F"}, "after": {"eV_against_the_top_on_the_structures_mesh": -0.07, "parting_Al1–H16_Å": 2.29, "bonded": "Al to 3 Al and 2 Rh; H to 1 Al; H to 1 Al and 1 Rh; H to 1 Rh; Al to a spectator's F (×2)"}}, "at_the_top": {"bonds_to_the_slab_Å": {"Al1–Rh(s)": [2.59, 2.66], "Al1–Al(s)": [2.7, 2.89], "H15–Al(s)": [1.74], "H16–Rh(s)": [1.6], "H17–Rh(s)": [1.64]}, "own_bonds_Å": {"Al1–N6": 2.02, "C2–N6": 1.5, "N6–C7": 1.5, "N6–C11": 1.5, "Al1–H15": 1.77, "Al1–H17": 1.93}, "bader_charge_e": 1.04, "bader_charges_e": {"Al1": 2.31, "C2": 0.27, "N6": -1.14, "C7": 0.27, "C11": 0.27}, "work_function_eV": {"the_layer_alone": 6.7, "with_it": 4.77}, "wavenumbers_cm-1": "69 78 91 153 166 227 247 260 311 324 345 382 419 423 484 544 600 655 765 799 815 956 960 1037 1086 1093 1180 1215 1220 1229 1378 1392 1395 1430 1434 1439 1446 1458 1461 1475 1831 1954 2948 2951 2955 3029 3039 3042 3061 3074 3081", "to_the_nearest_spectators_Å": ["Al1–F(l) 1.88", "H16–F(l) 2.34", "Al1–F(l) 2.48"], "structure_Å": "Al1 0.00 0.00 0.40; C2 -1.14 1.28 2.76; H3 -1.98 0.59 2.66; H4 -1.03 1.59 3.82; H5 -1.30 2.17 2.14; N6 0.12 0.59 2.33; C7 1.26 1.55 2.49; H8 1.06 2.46 1.91; H9 2.19 1.09 2.14; H10 1.36 1.81 3.55; C11 0.37 -0.58 3.22; H12 -0.46 -1.29 3.14; H13 0.46 -0.22 4.26; H14 1.30 -1.07 2.93; H15 -1.46 0.98 0.16; H16 -0.30 -2.02 -0.24; H17 1.09 1.51 -0.09; Al(s) -1.48 1.08 -1.58; Al(s) 1.97 -1.23 -1.31; Rh(s) 1.15 1.17 -1.70; Rh(s) -0.64 -1.40 -1.68; F(l) 1.60 -0.97 0.56; F(l) 1.28 -3.70 0.15; F(l) -1.82 -1.40 1.34"}}, "doubts": ["The barrier to getting through the layer from the gas has no estimate here, and may be what limits this step.", "Some of these results are doubtful; see the notes after them."], "notes_on_the_results": {"doubts": ["AlH3(N(CH3)3)*, with the layer, moves an atom of the slab by about 2.37 Å, so it doesn't simply lie on the face as that was cut.", "In rev-vdW-DF2 3 of 5 starts of AlH3(N(CH3)3)* didn't stay as they were. The lowest of those moved an atom of the surface by 2.5 Å, 0.19 eV above the given state.", "On PET-MAD 31 of 112 starts of AlH3(N(CH3)3)* broke up, so it may split where it reaches the slab, as most of those starts put it in a ready hole in the layer. Its state is only the lowest that stayed whole.", "H*, with the layer, moves an atom of the slab by about 1.84 Å, so it doesn't simply lie on the face as that was cut.", "In rev-vdW-DF2 4 of 5 starts of H* didn't stay as they were. The lowest of those moved an atom of the surface by 2.4 Å, 0.70 eV below the given state, which may be short-lived.", "On a rigid slab the saddle has no imaginary mode, so its lowest one is left out of the rates.", "The top, with the layer, moves an atom of the slab by about 2.35 Å, so it doesn't simply lie on the face as that was cut.", "The top is taken against the reactant's rearranged layer too."]}, "run_times": ["a search for a fragment's layers with the learned potential PET-MAD (84 atoms): 1,673 s on 16 vCPUs (AMD EPYC).", "anneals by molecular dynamics, and relaxations with a learned potential, and not DFT (76 atoms): 103 s on one shared H100.", "relaxations with a learned potential, and not DFT (76 atoms): 1 s on one shared H100.", "rev-vdW-DF2 relaxation of a slab in our DFT code, 5 runs (76 atoms): 71 to 133 s each on 16 vCPUs (AMD EPYC, Intel Xeon).", "rev-vdW-DF2 single point on a slab in our DFT code, with a search for lower electronic states, 6 runs (76 to 93 atoms): 27 to 624 s each on 16 vCPUs (AMD EPYC, Intel Xeon).", "a search for a fragment's poses with the learned potential PET-MAD (81 atoms): 670 s on 16 vCPUs (AMD EPYC).", "a search for a step's saddles with the learned potential PET-MAD, 2 runs (81 to 93 atoms): 338 to 2,082 s each on 16 vCPUs (Intel Xeon).", "a search for a fragment's poses among spectators with the learned potential PET-MAD (93 atoms): 2,037 s on 16 vCPUs (AMD EPYC).", "rev-vdW-DF2 search for a saddle and its ends in our DFT code, with the learned potential PET-MAD choosing the steps (93 atoms): 866 s on 16 vCPUs (Intel Xeon).", "r²SCAN+rVV10 single point on a slab in our DFT code, with a search for lower electronic states, 3 runs (76 to 93 atoms): 99 to 143 s each on 16 vCPUs (AMD EPYC, Intel Xeon).", "optB88-vdW single point on a slab in our DFT code, with a search for lower electronic states, 3 runs (76 to 93 atoms): 36 to 75 s each on 16 vCPUs (AMD EPYC, Intel Xeon).", "RPBE single point on a slab in our DFT code, with a search for lower electronic states, 3 runs (76 to 93 atoms): 21 to 56 s each on 16 vCPUs (AMD EPYC, Intel Xeon).", "rev-vdW-DF2 force constants of an adsorbate by finite differences in our DFT code, 3 runs (93 atoms): 405 to 782 s each on 16 vCPUs (AMD EPYC, Intel Xeon)."]}